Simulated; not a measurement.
{"material": "Pt₃Sn(111) on Zr-ended SrZrO₃(010) (orthorhombic perovskite structure)", "family": "metal films on oxides and halides", "design": {"metal": "Pt3Sn(111)", "substrate": "SrZrO3(010):Zr"}, "interface": "Pt₃Sn(111) on Zr-ended SrZrO₃(010) (orthorhombic perovskite structure)", "metal_structure": "L1₂", "model": "A clean film on a clean face, at 0 K. It is strained to a common cell with at least six of its atoms to a layer, and never to a smaller one or a multiple of that, even where the two lattices match, so it usually meets the face at many different sites. The work of adhesion is the work to part them, or twice the metal's surface energy if that is less. The contact angle follows from it by the Young–Dupré equation.", "method": "r²SCAN+rVV10 with PAW at 450 eV, in the DFT code. The learned potential PET-MAD searched for the face's reconstruction and the film's placing, and DFT relaxed the lowest that it found, with the ceramic's lower half held and the film's outer layers rigid. There is no dipole correction. Each material's crystal and surface energy, and an insulator's band edges, were calculated once beforehand, and aren't among this design's timed runs.", "check_against_measurements": {"summary": "The work of adhesion was compared with published wetting, mostly read at second hand (Harding 1970, Ogino 1973, Li 1992, Gladkikh 2015, and others). Nearly all is of liquid drops, whose works were divided by 0.78, the median ratio of the liquids' measured tensions to the calculated surface energies. On 46 pairs, changes were 0.73 J/m² off, against 0.84 for predicting none, but changes of substrate alone were no better than predicting none, and Fe, Co and Ni on silica came out about 1 J/m² too low. So the least change is supported only for a change of metal. A single contact angle, fitted to all pairs, does better, at 0.60. Pairs that reacted in the laboratory were left out, though some are allowed here, such as Ti on MgO. The angle was not scored, and the height and the barrier are unchecked. Three pairs that were found later, on Y₂O₃ and BaTiO₃, were missed by 0.4 to 0.6 J/m², and leave those figures nearly as they are. Only 16 of the listed crystals were compared, so the rest are unchecked, as are films of Sb, Bi and compounds.", "properties": {"work of adhesion": {"bar": "missed, with an error in a change of 0.73 J/m² where at most 0.45 was allowed, and 73% of signs right where 80% were needed", "least_change_taken_as_resolved": "0.8 J/m²"}}, "failed": {"a work of adhesion's change between two substrates": "an error in a change of 0.68 J/m², against a bar of 0.45 and 0.60 for predicting no change"}}, "warnings": ["This face's ending names its highest atoms, or an ionic crystal's highest cation, which needn't make up its whole outer plane.", "The film is perfectly ordered, and none of its elements is let gather at a face. Its contact angle is only formal.", "To fit the cell, the film is strained by over 7% in one direction, far more than a thick film would hold. The work to part is that strained film's, while the metal's surface energy, which sets the contact angle and caps the work of adhesion, is the unstrained one."], "caution": "Some of these results are doubtful; see the notes after them.", "work_of_adhesion_J_per_m2": 1.18, "work_to_part_J_per_m2": 1.18, "work_to_part_before_sides_relax_J_per_m2": 1.67, "work_to_part_by_PET_MAD_J_per_m2": 0.83, "contact_angle_degrees": 108, "metal_surface_energy_J_per_m2": 1.71, "ceramic_surface_energy_mean_of_both_faces_J_per_m2": 1.45, "first_layer_above_highest_ceramic_atom_angstrom": 2.27, "first_layer_to_nearest_ceramic_atom": {"Pt–Sr": {"least_angstrom": 4.78, "mean_angstrom": 5.11}, "Pt–O": {"least_angstrom": 2.24, "mean_angstrom": 3.19}, "Pt–Zr": {"least_angstrom": 2.89, "mean_angstrom": 3.27}, "Sn–Sr": {"least_angstrom": 4.22, "mean_angstrom": 4.73}, "Sn–O": {"least_angstrom": 2.09, "mean_angstrom": 2.53}, "Sn–Zr": {"least_angstrom": 3.14, "mean_angstrom": 3.27}}, "in_the_top_angstrom_of_a_cell_of_the_bare_face": "4 O and 2 Zr", "area_angstrom2": 134.6, "film_principal_strains": [0.0539, -0.0829], "angle_as_laid_between_film_shortest_in_plane_bond_and_face_shortest_repeat_degrees": 0.0, "k_mesh": [5, 1, 1], "electron_barrier_with_HSE06_edges_eV": 2.66, "ceramic_HSE06_gap_on_its_mesh_eV": 5.34, "barrier_range_over_the_middle_atoms_eV": 0.63, "barrier_definition": "The bulk's HSE06 conduction edge, lined up on the electrostatic potential at the slab's middle atoms, less the slab's r²SCAN+rVV10 Fermi level. The range is the span of those atoms' line-ups. That span is between single sites of a thin, relaxed slab, and isn't the mean's error. In 173 test designs the innermost atoms alone moved the mean by at most about 0.25 eV.", "bulk_HSE06_and_r2SCAN_edges_seconds_on_16_CPUs": 61, "crystals": ["SrZrO₃ is indexed in Pnma, with a = 5.824 Å, b = 8.187 Å, c = 5.776 Å, as DFT relaxed it. It started from the Crystallography Open Database's entry 1528398, which PET-MAD relaxed first.", "Pt₃Sn is indexed in Pm-3m, with a = 4.010 Å, as DFT relaxed it. It started from the Crystallography Open Database's entry 1523555, which PET-MAD relaxed first."], "structure_relaxed_by_PET_MAD": {"cell_angstrom": [[5.776, 0.0, 0.0], [0.0, 23.297, 0.0], [0.0, 0.0, 27.072]], "elements": ["Sr", "Sr", "Sr", "Sr", "Sr", "Sr", "Sr", "Sr", "O", "O", "O", "O", "O", "O", "O", "O", "O", "O", "O", "O", "O", "O", "O", "O", "Zr", "Zr", "Zr", "Zr", "Zr", "Zr", "Zr", "Zr", "O", "O", "O", "O", "O", "O", "O", "O", "Sr", "Sr", "Sr", "Sr", "Sr", "Sr", "Sr", "Sr", "O", "O", "O", "O", "O", "O", "O", "O", "O", "O", "O", "O", "O", "O", "O", "O", "Zr", "Zr", "Zr", "Zr", "Zr", "Zr", "Zr", "Zr", "O", "O", "O", "O", "O", "O", "O", "O", "Pt", "Pt", "Pt", "Pt", "Pt", "Pt", "Pt", "Pt", "Pt", "Pt", "Pt", "Pt", "Pt", "Pt", "Pt", "Sn", "Sn", "Sn", "Sn", "Sn", "Pt", "Pt", "Pt", "Pt", "Pt", "Pt", "Pt", "Pt", "Pt", "Pt", "Pt", "Pt", "Pt", "Pt", "Pt", "Sn", "Sn", "Sn", "Sn", "Sn", "Pt", "Pt", "Pt", "Pt", "Pt", "Pt", "Pt", "Pt", "Pt", "Pt", "Pt", "Pt", "Pt", "Pt", "Pt", "Sn", "Sn", "Sn", "Sn", "Sn", "Pt", "Pt", "Pt", "Pt", "Pt", "Pt", "Pt", "Pt", "Pt", "Pt", "Pt", "Pt", "Pt", "Pt", "Pt", "Sn", "Sn", "Sn", "Sn", "Sn"], "positions_angstrom": [[2.988, 0.253, 5.641], [2.988, 6.077, 5.641], [2.988, 11.901, 5.641], [2.988, 17.726, 5.641], [5.677, 3.165, 5.641], [5.677, 8.989, 5.641], [5.677, 14.813, 5.641], [5.677, 20.638, 5.641], [3.299, 2.742, 5.5], [3.299, 8.567, 5.5], [3.299, 14.391, 5.5], [3.299, 20.215, 5.5], [5.365, 5.655, 5.5], [5.365, 11.479, 5.5], [5.365, 17.303, 5.5], [5.365, 23.128, 5.5], [1.693, 4.632, 7.201], [1.693, 10.456, 7.201], [1.693, 16.28, 7.201], [1.693, 22.105, 7.201], [1.195, 1.72, 7.201], [1.195, 7.544, 7.201], [1.195, 13.368, 7.201], [1.195, 19.192, 7.201], [2.882, 2.943, 7.485], [2.882, 8.767, 7.485], [2.882, 14.592, 7.485], [2.882, 20.416, 7.485], [0.006, 0.031, 7.485], [0.006, 5.855, 7.485], [0.006, 11.68, 7.485], [0.006, 17.504, 7.485], [4.122, 1.245, 7.846], [4.122, 7.069, 7.846], [4.122, 12.894, 7.846], [4.122, 18.718, 7.846], [4.542, 4.157, 7.846], [4.542, 9.982, 7.846], [4.542, 15.806, 7.846], [4.542, 21.63, 7.846], [2.872, 5.616, 9.585], [2.867, 11.619, 9.715], [2.927, 17.37, 9.686], [2.96, 23.18, 9.631], [5.734, 2.743, 9.617], [5.712, 8.67, 9.621], [5.738, 14.459, 9.712], [5.829, 20.21, 9.648], [2.446, 2.948, 9.642], [2.399, 8.827, 9.592], [2.549, 14.557, 9.565], [2.552, 20.312, 9.57], [0.45, 0.234, 9.574], [0.413, 5.94, 9.579], [0.357, 11.581, 9.616], [0.399, 17.649, 9.611], [4.451, 4.248, 11.131], [4.392, 10.063, 11.238], [4.41, 15.947, 11.302], [4.486, 21.796, 11.078], [4.298, 1.384, 11.274], [4.121, 7.14, 11.062], [4.247, 13.03, 11.291], [4.333, 18.881, 11.254], [0.116, 23.196, 11.575], [-0.149, 5.852, 11.541], [-0.072, 11.656, 11.641], [-0.001, 17.406, 11.638], [2.976, 2.829, 11.64], [2.887, 8.692, 11.538], [2.787, 14.542, 11.608], [3.041, 20.427, 11.549], [1.412, 1.513, 12.07], [1.079, 7.579, 11.94], [1.314, 13.178, 11.598], [1.43, 19.105, 11.982], [1.697, 4.76, 11.795], [1.659, 10.371, 11.966], [1.538, 16.125, 11.493], [1.633, 21.952, 11.453], [6.175, 26.688, 14.434], [8.713, 21.646, 14.453], [6.093, 40.417, 14.624], [9.228, 35.745, 14.537], [6.339, 30.964, 14.109], [10.441, 28.901, 14.344], [7.552, 24.26, 14.217], [4.684, 42.87, 14.558], [7.889, 38.166, 14.55], [5.028, 33.482, 14.428], [9.146, 26.563, 14.432], [5.946, 22.021, 14.434], [9.002, 40.634, 14.636], [6.336, 35.925, 14.509], [3.404, 31.351, 14.371], [7.851, 28.744, 13.734], [10.261, 24.17, 14.534], [7.305, 42.726, 14.079], [4.828, 38.144, 14.437], [7.695, 33.603, 14.08], [9.173, 28.343, 16.847], [5.978, 23.616, 16.886], [8.945, 42.215, 16.955], [6.38, 37.49, 16.915], [3.574, 32.79, 16.838], [5.085, 30.544, 16.578], [10.352, 25.9, 16.84], [7.334, 21.204, 16.935], [4.731, 39.779, 16.977], [7.883, 35.1, 16.881], [6.256, 28.157, 16.796], [8.804, 23.519, 16.76], [6.09, 42.111, 16.913], [9.294, 37.392, 16.92], [6.464, 32.835, 16.837], [7.789, 30.545, 16.66], [7.549, 25.867, 16.601], [4.547, 21.233, 16.738], [7.693, 39.805, 16.868], [5.016, 35.116, 16.758], [4.506, 29.62, 19.257], [7.972, 24.961, 19.257], [5.662, 43.599, 19.257], [9.127, 38.939, 19.257], [6.817, 34.28, 19.257], [6.239, 27.29, 19.257], [9.705, 22.631, 19.257], [7.394, 41.269, 19.257], [5.084, 36.609, 19.257], [8.55, 31.95, 19.257], [7.394, 29.62, 19.257], [5.084, 24.961, 19.257], [8.55, 43.599, 19.257], [6.239, 38.939, 19.257], [9.705, 34.28, 19.257], [9.127, 27.29, 19.257], [6.817, 22.631, 19.257], [4.506, 41.269, 19.257], [7.972, 36.609, 19.257], [5.662, 31.95, 19.257], [4.891, 26.514, 21.572], [8.357, 21.854, 21.572], [6.047, 40.492, 21.572], [9.512, 35.833, 21.572], [7.202, 31.173, 21.572], [8.935, 28.844, 21.572], [6.624, 24.184, 21.572], [4.314, 42.822, 21.572], [7.779, 38.162, 21.572], [5.469, 33.503, 21.572], [7.779, 26.514, 21.572], [5.469, 21.854, 21.572], [8.935, 40.492, 21.572], [6.624, 35.833, 21.572], [4.314, 31.173, 21.572], [6.047, 28.844, 21.572], [9.512, 24.184, 21.572], [7.202, 42.822, 21.572], [4.891, 38.162, 21.572], [8.357, 33.503, 21.572]]}, "structure_relaxed_by_DFT": {"cell_angstrom": [[5.776, 0.0, 0.0], [0.0, 23.297, 0.0], [0.0, 0.0, 27.072]], "elements": ["Sr", "Sr", "Sr", "Sr", "Sr", "Sr", "Sr", "Sr", "O", "O", "O", "O", "O", "O", "O", "O", "O", "O", "O", "O", "O", "O", "O", "O", "Zr", "Zr", "Zr", "Zr", "Zr", "Zr", "Zr", "Zr", "O", "O", "O", "O", "O", "O", "O", "O", "Sr", "Sr", "Sr", "Sr", "Sr", "Sr", "Sr", "Sr", "O", "O", "O", "O", "O", "O", "O", "O", "O", "O", "O", "O", "O", "O", "O", "O", "Zr", "Zr", "Zr", "Zr", "Zr", "Zr", "Zr", "Zr", "O", "O", "O", "O", "O", "O", "O", "O", "Pt", "Pt", "Pt", "Pt", "Pt", "Pt", "Pt", "Pt", "Pt", "Pt", "Pt", "Pt", "Pt", "Pt", "Pt", "Sn", "Sn", "Sn", "Sn", "Sn", "Pt", "Pt", "Pt", "Pt", "Pt", "Pt", "Pt", "Pt", "Pt", "Pt", "Pt", "Pt", "Pt", "Pt", "Pt", "Sn", "Sn", "Sn", "Sn", "Sn", "Pt", "Pt", "Pt", "Pt", "Pt", "Pt", "Pt", "Pt", "Pt", "Pt", "Pt", "Pt", "Pt", "Pt", "Pt", "Sn", "Sn", "Sn", "Sn", "Sn", "Pt", "Pt", "Pt", "Pt", "Pt", "Pt", "Pt", "Pt", "Pt", "Pt", "Pt", "Pt", "Pt", "Pt", "Pt", "Sn", "Sn", "Sn", "Sn", "Sn"], "positions_angstrom": [[2.988, 0.253, 5.641], [2.988, 6.077, 5.641], [2.988, 11.901, 5.641], [2.988, 17.726, 5.641], [5.677, 3.165, 5.641], [5.677, 8.989, 5.641], [5.677, 14.813, 5.641], [5.677, 20.638, 5.641], [3.299, 2.742, 5.5], [3.299, 8.567, 5.5], [3.299, 14.391, 5.5], [3.299, 20.215, 5.5], [5.365, 5.655, 5.5], [5.365, 11.479, 5.5], [5.365, 17.303, 5.5], [5.365, 23.128, 5.5], [1.693, 4.632, 7.201], [1.693, 10.456, 7.201], [1.693, 16.28, 7.201], [1.693, 22.105, 7.201], [1.195, 1.72, 7.201], [1.195, 7.544, 7.201], [1.195, 13.368, 7.201], [1.195, 19.192, 7.201], [2.882, 2.943, 7.485], [2.882, 8.767, 7.485], [2.882, 14.592, 7.485], [2.882, 20.416, 7.485], [0.006, 0.031, 7.485], [0.006, 5.855, 7.485], [0.006, 11.68, 7.485], [0.006, 17.504, 7.485], [4.122, 1.245, 7.846], [4.122, 7.069, 7.846], [4.122, 12.894, 7.846], [4.122, 18.718, 7.846], [4.542, 4.157, 7.846], [4.542, 9.982, 7.846], [4.542, 15.806, 7.846], [4.542, 21.63, 7.846], [2.885, 5.612, 9.558], [2.875, 11.571, 9.653], [2.949, 17.35, 9.664], [2.968, 23.184, 9.624], [5.731, 2.746, 9.598], [5.699, 8.645, 9.599], [5.729, 14.439, 9.688], [5.819, 20.197, 9.602], [2.44, 2.949, 9.655], [2.384, 8.824, 9.588], [2.526, 14.532, 9.567], [2.534, 20.31, 9.569], [0.471, 0.245, 9.581], [0.428, 5.933, 9.58], [0.378, 11.593, 9.612], [0.408, 17.65, 9.608], [4.471, 4.243, 11.138], [4.388, 10.045, 11.217], [4.455, 15.91, 11.376], [4.515, 21.784, 11.06], [4.304, 1.385, 11.32], [4.121, 7.132, 11.07], [4.21, 12.999, 11.236], [4.342, 18.864, 11.244], [0.126, 23.196, 11.549], [-0.133, 5.852, 11.522], [-0.101, 11.647, 11.602], [0.041, 17.404, 11.619], [2.974, 2.854, 11.633], [2.863, 8.674, 11.52], [2.779, 14.523, 11.582], [3.056, 20.419, 11.51], [1.412, 1.545, 12.091], [1.095, 7.557, 11.944], [1.244, 13.22, 11.693], [1.44, 19.131, 12.022], [1.738, 4.796, 11.822], [1.664, 10.381, 11.973], [1.594, 16.157, 11.477], [1.673, 21.978, 11.502], [6.25, 26.788, 14.428], [8.765, 21.736, 14.435], [6.108, 40.447, 14.593], [9.212, 35.823, 14.487], [6.371, 31.157, 14.271], [10.56, 29.022, 14.355], [7.575, 24.337, 14.234], [4.688, 42.932, 14.531], [7.843, 38.239, 14.517], [4.988, 33.593, 14.373], [9.205, 26.682, 14.442], [5.982, 22.064, 14.408], [8.972, 40.696, 14.577], [6.295, 36.01, 14.431], [3.472, 31.389, 14.373], [7.928, 28.891, 13.712], [10.305, 24.251, 14.464], [7.298, 42.806, 14.094], [4.775, 38.233, 14.37], [7.711, 33.674, 14.062], [9.254, 28.282, 16.816], [6.083, 23.619, 16.826], [8.999, 42.242, 16.897], [6.329, 37.552, 16.842], [3.544, 32.89, 16.816], [4.962, 30.568, 16.685], [10.525, 25.918, 16.783], [7.438, 21.245, 16.887], [4.697, 39.817, 16.923], [7.751, 35.145, 16.814], [6.306, 28.28, 16.819], [8.892, 23.592, 16.752], [6.141, 42.141, 16.876], [9.242, 37.392, 16.887], [6.452, 32.788, 16.719], [7.863, 30.553, 16.696], [7.592, 25.938, 16.601], [4.588, 21.262, 16.725], [7.693, 39.836, 16.853], [4.991, 35.147, 16.722], [4.474, 29.575, 19.224], [7.94, 24.916, 19.224], [5.629, 43.553, 19.224], [9.095, 38.894, 19.224], [6.785, 34.234, 19.224], [6.207, 27.245, 19.224], [9.673, 22.586, 19.224], [7.362, 41.224, 19.224], [5.052, 36.564, 19.224], [8.518, 31.905, 19.224], [7.362, 29.575, 19.224], [5.052, 24.916, 19.224], [8.518, 43.553, 19.224], [6.207, 38.894, 19.224], [9.673, 34.234, 19.224], [9.095, 27.245, 19.224], [6.785, 22.586, 19.224], [4.474, 41.224, 19.224], [7.94, 36.564, 19.224], [5.63, 31.905, 19.224], [4.859, 26.469, 21.538], [8.325, 21.809, 21.538], [6.014, 40.447, 21.538], [9.48, 35.788, 21.538], [7.17, 31.128, 21.538], [8.902, 28.798, 21.538], [6.592, 24.139, 21.538], [4.282, 42.777, 21.538], [7.747, 38.117, 21.538], [5.437, 33.458, 21.538], [7.747, 26.469, 21.538], [5.437, 21.809, 21.538], [8.902, 40.447, 21.538], [6.592, 35.788, 21.538], [4.282, 31.128, 21.538], [6.014, 28.798, 21.538], [9.48, 24.139, 21.538], [7.17, 42.777, 21.538], [4.859, 38.117, 21.538], [8.325, 33.458, 21.538]]}, "notes_on_the_results": {"warnings": ["The first layer's atoms have moved sideways against one another by 0.8 Å in rms, so that layer has turned or rearranged under the rest of the film, and the results are for that structure. In PET-MAD this placing takes 0.83 J/m² to part, against a median of 0.75 for all 16.", "The ceramic's highest atom, from which the height is taken, is one O that stands 0.24 Å higher than the top of the bare face. It needn't have risen alone."]}, "run_times": ["search of a film's placings with PET-MAD (160 atoms): 233 s on 16 vCPUs (AMD EPYC).", "r²SCAN+rVV10 relaxation of a slab, 5 runs (80 to 160 atoms): 83 to 811 s each on 16 vCPUs (AMD EPYC, Intel Xeon).", "r²SCAN+rVV10 levels of a slab (160 atoms): 173 s on 16 vCPUs (Intel Xeon)."]}